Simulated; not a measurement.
{"formula": "NpOBr", "space_group": "R-3m", "property": "refractive index and optical absorption", "method": {"name": "r²SCAN+rVV10 by independent particles, moved to HSE06's gap, without excitons, local fields, phonons or spin–orbit coupling", "program": "dft", "known_error": "We have no test on magnets, and in our tests on 54 other crystals with direct gaps over 1.2 eV, it missed the refractive index measured below the gap by 3% on average."}, "notes": ["Spin–orbit coupling, which is left out, splits a partly filled f shell, and may change the gap and this spectrum markedly.", "The onsets share the error of HSE06's gap. We have no test on such magnets, and in our tests on four magnetic dioxides of actinides HSE06 missed the measured gap by 0.3 eV on average.", "The remaining notes are on the crystal's structure and ground state.", "A partly filled 5f shell has several states in r²SCAN, and a calculation can end in one that is up to 0.1 eV per atom above the lowest, with another gap and another ranking of the magnetic orders.", "The ground state's moments on neptunium are the spins alone, without the orbital moments that spin–orbit coupling brings. The real moments on neptunium, and their order, may be quite different, or they may vanish.", "r²SCAN puts the filled 5f levels of neptunium too high and the empty ones too low, so the real gap may be much wider than r²SCAN's, as it was by 1.5 to 2 eV in our tests of three dioxides.", "With spin–orbit coupling a gap in r²SCAN+rVV10 is usually too narrow, so it needn't be nearer the real one than the gap without.", "r²SCAN+rVV10 can choose the wrong magnetic order, or give one to a crystal that really has none."], "caution": "Some of these results are doubtful; see the notes after them.", "values": {"refractive_index_at_long_wavelengths": 2.2, "electronic_permittivity": 4.84, "refractive_index_at_589_nm": 2.44, "refractive_index_at_589_nm_by_polarisation": {"across c": 2.53, "along c": 2.26}, "birefringence_at_long_wavelengths": 0.135, "birefringence_at_589_nm": 0.354, "abbe_number": null, "onset_of_direct_absorption_at_1_per_μm_eV": 2.33, "onset_above_band_gap_eV": 0.11, "onset_of_direct_absorption_at_10_per_μm_eV": 2.44, "direct_absorption_at_589_nm_per_μm": 0, "efficiency_of_an_ideal_solar_cell_0.5_μm_thick_by_direct_absorption_percent": 14.8}, "structure": {"cell": {"a": 3.952, "c": 30.331}, "sites": [["Np", "6c", 0, 0, 0.216], ["O", "6c", 0, 0, 0.1377], ["Br", "6c", 0, 0, 0.3851]], "relaxed_in": "r²SCAN+rVV10", "starting_structure": "a calculated one from the Alexandria database"}, "ground_state": {"method": "r²SCAN+rVV10", "program": "dft", "energy_above_hull_meV_per_atom": 68, "magnetic_order": "antiferromagnetic"}, "notes_on_the_results": {"notes": ["Every transition is moved up by 1.26 eV, which makes the least direct gap 2.33 eV, as in HSE06. The band gap in HSE06 is 2.23 eV, and without phonons nothing is absorbed between the two.", "The transition across r²SCAN+rVV10's least direct gap is forbidden or nearly so: its Kane energy 2|p|²/m is under 0.01 eV. No transition at that point up to 3.0 eV higher has a mean Kane energy of 1 eV.", "Some polarisation reaches 1 per μm at 2.33 eV, and at 2.43 eV all of them do, a spread of 0.10 eV. By axis, it is first reached at 2.33 eV across c and 2.37 eV along c.", "Up to 9 eV, the mean ε₂, smoothed by 0.1 eV, has peaks of 2.8 at 3.2 eV, 1.6 at 5.0 eV and 4.3 at 8.0 eV.", "The mean index rises by 0.1202 from 656 to 486 nm, for an Abbe number of 12.0, which doesn't count, since the crystal absorbs at or near those wavelengths.", "Sunlight (AM1.5G) offers 10.2 mA/cm² above the band gap of 2.23 eV, of which a film 500 nm thick on a mirror, with no reflection at its front, absorbs 8.4 by direct transitions. With only the radiative loss of a perfect absorber with that gap, a film's efficiency would be 14.8%. That is as uncertain as the absorption near the edge.", "The shift exceeds the gap that it corrects, so the strength of the absorption near the edge is uncertain. Where that absorption is strong, the index is uncertain too, even at long wavelengths. In a magnet one shift for all transitions is crude, and those within an ion's own shell, which colour many such crystals, are missing. Its magnetic order, with its orbitals, has less symmetry than the given structure, and so adds to any difference between polarisations. Domains, or warmth, would average that part out. Local fields would lower the index and the absorption most for light polarised perpendicular to its layers. In our tests on four layered semiconductors, that index less the one within the layers was 0.2 to 0.6 too high, so a large birefringence may be half the real one, and a small one many times too small or of the wrong sign. With Np, spin–orbit coupling could lower the edge by anything from almost nothing to about 1.2 eV, and no value from this spectrum is corrected for that. If p, d or f levels of Np form a band edge, spin–orbit coupling mixes them, which can brighten a weak or forbidden transition, though not one that parity forbids, and can shrink the spread between polarisations. r²SCAN+rVV10 misplaces the f levels of Np, so the transitions from or to them are unreliable.", "The order of its spins splits polarisations that the given structure makes alike, so the spread of the onsets is unsure, and the birefringence may owe something to that order.", "The remaining notes are on the crystal's structure and ground state.", "The crystal lies 68 meV per atom above another structure of this formula, one built by analogy with a form of PuOBr, in space group P4/nmm.", "In its magnetic order, a distortion strains the crystal by up to 0.5% and shifts atoms by up to 0.03 Å, which is averaged out in the structure that is given."]}, "run_times": {"this_property": ["HSE06 single point with band energies, 2 runs (12 atoms, 36 k-points, bands at 7 k-points, spin-polarised): 6.6 to 9.3 min each on 16 vCPUs.", "PBEsol+U single point, 2 runs (12 atoms, 15 k-points, spin-polarised): 17 s to 2.5 min each on 4 vCPUs (Intel Xeon).", "PBEsol+U search for the lowest filling of the orbitals (12 atoms, 15 k-points, spin-polarised, light settings): 2.2 min on 4 vCPUs (Intel Xeon).", "r²SCAN+rVV10 single point with independent-particle optics, 2 runs (12 atoms, 256 k-points, spin-polarised): 2.5 min (1 k-point for the optics, 66 empty bands) and 23 min (100 empty bands, k·p interpolation between the k-points) on 16 vCPUs (Intel Xeon).", "Together these used 11 vCPU-hours."]}}